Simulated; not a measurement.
{"formula": "Sc2Co3Si", "space_group": "R-3m", "property": "Bader charges", "method": {"name": "r²SCAN, with Bader's analysis of the density", "program": "our DFT code", "known_error": "In our tests on over 100 crystals, our DFT code's and VASP's mean charges of an element differed by 0.01 e in the median, and by about 0.3 e at most, in perchlorates, where our DFT code's match a calculation with all the electrons."}, "notes": ["A Bader charge is not an oxidation state: in a salt it's usually smaller, and in an alloy it also counts how the atoms share the space.", "Our own script averages the atoms' charges, and gives any maximum of the density on a bond between two like atoms of a non-metal or metalloid to those atoms.", "Electrons between the atoms, as in an electride, count as an atom's unless the density has a maximum there.", "The remaining notes are on the crystal's structure and ground state.", "r²SCAN puts the magnetic metals Cr, Fe and Co too low in energy beside many of their compounds, so one that has been made can seem unstable, most of all where that element is among its competing phases.", "r²SCAN can give a metal moments that are too large, or that the real one lacks, and can choose the wrong order."], "caution": "The crystal's structure or ground state is in some doubt; see the notes after the results.", "structure": {"cell": {"a": 4.948, "c": 11.641}, "sites": [["Sc", "6c", 0, 0, 0.3775], ["Co", "9d", 0.5, 0, 0.5], ["Si", "3a", 0, 0, 0]], "relaxed_in": "r²SCAN", "starting_structure": "a guess, made by putting other elements into a known structure and scaling its cell"}, "values": {"mean_charges_e": {"Sc": 1.49, "Co": -0.79, "Si": -0.62}, "mean_basin_volumes_Å3": {"Sc": 10.5, "Co": 15.0, "Si": 16.1}}, "ground_state": {"method": "r²SCAN", "program": "our DFT code", "energy_above_hull_meV_per_atom": 37, "magnetic_order": "ferromagnetic"}, "notes_on_the_results": {"notes": ["The remaining notes are on the crystal's structure and ground state.", "Another structure of this formula, one from the Materials Project in space group P6_3/mmc, lies 22 meV per atom below the crystal."]}, "run_times": {"this_property": ["Our DFT code, r²SCAN single point with Bader charges (6 atoms, 1,568 k-points, spin-polarised): 1.8 min on 4 vCPUs (Intel Xeon)."]}}